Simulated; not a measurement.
{"formula": "Ga4SnO8", "space_group": "C2/m", "property": "Raman spectrum", "method": {"name": "harmonic modes at Γ, from force constants, Born charges and Raman tensors by perturbation theory in r²SCAN, with Placzek's formula for a powder's areas at 532 nm and 300 K, off resonance", "program": "The DFT code, with our own scripts for the modes, their symmetries and their areas", "known_error": "In our tests on 40 insulators, half of 110 measured Raman lines were met within 1.4%, and nine in ten within 7%; the line of largest area was the one that is measured strongest in 8 of 10 crystals (whose spectra we took from memory), and no efficiency was set against a measured one."}, "notes": ["Strongest means of largest area. Widths aren't calculated, and a narrow line may stand taller.", "Only a few kinds of bond are examined in naming a mode's motion, so it may also stretch others.", "The values leave out spin–orbit coupling.", "The remaining notes are on the crystal's structure and ground state.", "The gap in r²SCAN is typically 20 to 30% too narrow, by our tests."], "caution": "Some of these results are doubtful; see the notes after them.", "structure": {"cell": {"a": 12.133, "b": 3.093, "c": 9.591, "beta": 123.43}, "sites": [["Ga", "4i", 0.2395, 0, 0.6335], ["Ga", "4i", 0.4649, 0, 0.2932], ["Sn", "2a", 0, 0, 0], ["O", "4i", 0.1037, 0, 0.6827], ["O", "4i", 0.172, 0, 0.2278], ["O", "4i", 0.3543, 0, 0.54], ["O", "4i", 0.4372, 0, 0.0834]], "relaxed_in": "r²SCAN", "starting_structure": "a calculated one from the Open Quantum Materials Database"}, "values": {"lines_allowed_by_symmetry": 18, "strongest_line_cm-1": 323, "strongest_line_percent_of_area": 19, "strongest_line_efficiency_1e-9_per_cm_per_sr": 28, "total_efficiency_1e-9_per_cm_per_sr": 150, "lines": [{"frequency_cm-1": 106, "symmetry": "Bg", "area_percent_of_strongest": 9, "kinetic_energy_and_motion": "Ga 84%, O 16%"}, {"frequency_cm-1": 148, "symmetry": "Ag", "area_percent_of_strongest": 64, "kinetic_energy_and_motion": "Ga 60%, O 40%"}, {"frequency_cm-1": 151, "symmetry": "Bg", "area_percent_of_strongest": 7, "kinetic_energy_and_motion": "Ga 89%"}, {"frequency_cm-1": 155, "symmetry": "Ag", "area_percent_of_strongest": 11, "kinetic_energy_and_motion": "Ga 83%, O 17%"}, {"frequency_cm-1": 218, "symmetry": "Ag", "area_percent_of_strongest": 9, "kinetic_energy_and_motion": "Ga 56%, O 44%"}, {"frequency_cm-1": 243, "symmetry": "Ag", "area_percent_of_strongest": 19, "kinetic_energy_and_motion": "Ga 56%, O 44%"}, {"frequency_cm-1": 284, "symmetry": "Ag", "area_percent_of_strongest": 16, "kinetic_energy_and_motion": "O 56%, Ga 44%"}, {"frequency_cm-1": 323, "symmetry": "Ag", "area_percent_of_strongest": 100, "kinetic_energy_and_motion": "Ga 54%, O 46%"}, {"frequency_cm-1": 342, "symmetry": "Bg", "area_percent_of_strongest": 14, "kinetic_energy_and_motion": "O 98%; stretches Ga–O"}, {"frequency_cm-1": 419, "symmetry": "Ag", "area_percent_of_strongest": 87, "kinetic_energy_and_motion": "O 79%, Ga 21%"}, {"frequency_cm-1": 442, "symmetry": "Bg", "area_percent_of_strongest": 7, "kinetic_energy_and_motion": "O 98%"}, {"frequency_cm-1": 446, "symmetry": "Ag", "area_percent_of_strongest": 18, "kinetic_energy_and_motion": "O 98%; stretches Ga–O"}, {"frequency_cm-1": 499, "symmetry": "Bg", "area_percent_of_strongest": "<1", "kinetic_energy_and_motion": "O 90%; stretches Ga–O"}, {"frequency_cm-1": 584, "symmetry": "Ag", "area_percent_of_strongest": 16, "kinetic_energy_and_motion": "O 93%; stretches Ga–O"}, {"frequency_cm-1": 635, "symmetry": "Ag", "area_percent_of_strongest": 17, "kinetic_energy_and_motion": "O 92%; stretches Ga–O"}, {"frequency_cm-1": 682, "symmetry": "Bg", "area_percent_of_strongest": 13, "kinetic_energy_and_motion": "O 86%; stretches Ga–O"}, {"frequency_cm-1": 737, "symmetry": "Ag", "area_percent_of_strongest": 23, "kinetic_energy_and_motion": "O 98%; stretches Ga–O"}, {"frequency_cm-1": 777, "symmetry": "Ag", "area_percent_of_strongest": 99, "kinetic_energy_and_motion": "O 93%; stretches Ga–O"}], "optical_modes_by_where_symmetry_allows_them": {"Raman": "12Ag + 6Bg", "infrared": "6Au + 12Bu"}, "mean_electronic_permittivity": 3.64}, "ground_state": {"method": "r²SCAN", "program": "dft", "energy_above_hull_meV_per_atom": 10, "magnetic_order": "none"}, "notes_on_the_results": {"notes": ["The line at 777 cm⁻¹ is 99% as strong as the strongest, so a small error could make them change places.", "In the vibration at 323 cm⁻¹, with the largest move of an atom taken as 0.1 Å, the first-order changes of length include −0.05 to +0.07 Å for Ga–O (1.83 to 2.09 Å long, and changing most at 1.95) and −0.03 to +0.02 Å for Sn–O (2.03 to 2.07 Å long, and changing most at 2.07).", "For the three strongest lines, the sites with at least 15% of the kinetic energy are: Ga1 (39%), O4 (32%) and Ga2 (16%) in the Ag line at 323 cm⁻¹; O2 (47%) and O4 (35%) in the Ag line at 777 cm⁻¹; O4 (36%), O1 (24%) and O2 (15%) in the Ag line at 419 cm⁻¹. An element's sites are numbered in the structure's order.", "With a least direct gap of only 2.93 eV in r²SCAN, the Raman strengths are rough, and in our test a gap of 1.2 eV gave ZnO the wrong strongest line. They grow fast as a gap narrows, so any error in the gap shows in them, and a laser of 2.33 eV that is near the real gap, or above it, gives other strengths, by resonance.", "A separate calculation of its harmonic spectrum, by frozen waves, found no imaginary mode at its own wavevectors."]}, "run_times": {"this_property": ["r²SCAN DFPT Γ-point phonons, permittivity and Born charges with their ground state (13 atoms, 108 k-points, further k-points of its own for the field's response): 85 s on 4 vCPUs (AMD EPYC).", "r²SCAN DFPT Raman tensors and χ⁽²⁾ with their ground state (13 atoms, 192 k-points, 300-point k-mesh for the density and further k-points of its own for the field's response): 2.9 min on 16 vCPUs (Intel Xeon).", "Together these used 52 vCPU-minutes."]}}